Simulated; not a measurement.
{"formula": "AlAs", "space_group": "F-43m", "property": "a dopant's or impurity's charge states, levels and formation energy", "of": {"defect": "Hf on Al's site"}, "series": ["Guests on Al's site in AlAs (F-43m)", "Hf on Al's site in different crystals"], "results": {"r²SCAN": {"method": {"name": "r²SCAN supercell at one k-point, searched from several starting structures in PBEsol, corrected for its size, and set against HSE06's band edges, with the energies of the states that are stable or nearly so from a larger supercell of 128 atoms", "program": "VASP 6.6.1 for the supercells and the alignment of the band edges, and our DFT code for the host's permittivities, gap in HSE06 and competing phases, with our own scripts for the search, the relaxations and the size correction", "known_error": "As it's run here, against 33 measured levels of 4d and 5d metals on a site (21 in Si or Ge), this method was 0.18 eV off on average, or 14% of the gap (35% at worst), and mostly too high, where guessing mid-gap is 26% off. Any that it didn't find in the gap (5) count as at its edge. That passed our mark. As it's run here, 16 levels of single donors were 0.12 eV from measured ones on average, or 39% of their mean depth. It gave no value for 4 more, which may be the harder ones. The tests of the method as it's run here weren't blind: the calculation, and our rules for which values count, were refined after results on those cases had been seen, though nothing was fitted to them. With earlier builds and no larger supercell, a blind test missed our pass mark on 20 donors, whose depths were 0.15 eV from measured ones on average (75% of the mean depth). Formation energies were checked only for 8 interstitial 3d metals in Si, and were 0.43 eV (16%) from measured ones on average, and mostly too low.", "formation_energies": "They are VASP's, all raised by 0.01 eV, which is our DFT code's difference from it on single points at a charge of +1, each with its own elements. That is because VASP's PAW files here are lighter."}, "values": {"host_band_gap_in_HSE06_eV": 2.09, "stable_charges": [1, 0], "further_charges_may_be_stable": true, "transition_levels": [{"charges": "+1/0", "rests_on": "the carrier's orbital in the distorted cell without it, which avoids self-interaction", "above_valence_band_eV": 1.66, "below_conduction_band_eV": 0.43, "kind": "electron localised at the defect"}], "formation_energy_with_fermi_level_at_valence_band_top_eV": {"+1": 0.75, "0": 2.41, "-1": 5.03}, "formation_energy_with_fermi_level_in_mid_gap_eV": 1.8, "growth_for_these_energies": {"favours_the_defect": "most", "chemical_potentials_from_elements_at_0_K_eV": {"Hf": -1.23, "Al": -0.18}, "in_equilibrium_with": ["solid HfAs from the Materials Project"]}, "unpaired_electrons": {"+1": 0, "0": 1}, "capture_of_a_carrier": {"charge_before": 0, "captures": "hole", "zero_phonon_line_eV": 1.66, "relaxation_energy_eV": 0.15, "mean_phonon_energy_meV": 34, "huang_rhys_factor": 4.4, "classical_barrier_to_nonradiative_capture_eV": 3.81, "emission_peak_if_radiative_eV": 1.51, "emission_width_at_300_K_eV": 0.22}}, "bader_charges": {"method": "Bader's partition of r²SCAN's density in our DFT code, on VASP's structures and spins, in units of e. They are usually much smaller than formal charges.", "by_the_cell's_charge": {"+1": {"guest": 1.85, "atom_that_it_replaces": 2.11, "nearest_neighbours": [{"element": "As", "count": 4, "mean_charge": -1.9, "in_the_perfect_crystal": -2.11}]}}}, "second_code": {"method": "Our DFT code repeated the stable states in r²SCAN as single points on VASP's structures and spins, with its own PAW files and its own energies of the elements. It then searched each for a lower electronic state, with the spin free and the atoms held. The structures, the band edges, any change in a larger supercell and any hydrogen-like estimate are taken from the first calculation, so those aren't checked. For a localised carrier only the closed shell at its structure was repeated, since its energy is taken from that.", "levels_above_valence_band": {"(+1/0)": {"VASP_eV": 1.66, "dft_eV": 1.66, "difference_as_percent_of_the_gap": -0.1}}, "formation_energy_from_the_elements_in_mid_gap": {"VASP_eV": 0.73, "dft_eV": 0.75, "difference_as_percent": 2.0}, "search_by_charge": {"+1": "It found no state more than 0.05 eV lower."}}}, "HSE06": {"method": {"name": "HSE06 supercell at one k-point, with the atoms relaxed from where r²SCAN left them after a search in PBEsol, and corrected for its size, with r²SCAN's changes of energy in a larger supercell of 128 atoms", "program": "Our DFT code, after the semilocal runs in VASP 6.6.1, with our own scripts for the search, the relaxations and the size correction", "known_error": "As it's run here, against 33 measured levels of 4d and 5d metals on a site (21 in Si or Ge), this method was 0.12 eV off on average, or 10% of the gap (32% at worst), and mostly too high, where guessing mid-gap is 26% off. Any that it didn't find in the gap (6) count as at its edge. That passed our mark. As it's run here, 19 levels of single donors were 0.10 eV from measured ones on average, or 32% of their mean depth. It gave no value for 1 more, which may be the harder ones. The tests of the method as it's run here weren't blind: the calculation, and our rules for which values count, were refined after results on those cases had been seen, though nothing was fitted to them. With an earlier build of VASP, no larger supercell and the atoms held, a blind test missed our pass mark on 20 donors, whose depths were 0.13 eV from measured ones on average (59% of the mean depth)."}, "values": {"host_band_gap_eV": 2.09, "stable_charges": [1, 0], "further_charges_may_be_stable": true, "transition_levels": [{"charges": "+1/0", "above_valence_band_eV": 1.78, "below_conduction_band_eV": 0.3}], "capture_of_a_carrier": {"charge_before": 0, "captures": "hole", "zero_phonon_line_eV": 1.78, "relaxation_energy_eV": 0.15, "mean_phonon_energy_meV": 34, "huang_rhys_factor": 4.3, "classical_barrier_to_nonradiative_capture_eV": 4.55, "emission_peak_if_radiative_eV": 1.64, "emission_width_at_300_K_eV": 0.22}}}, "DD-RSH-CAM": {"method": {"name": "DD-RSH-CAM supercell at one k-point, with the atoms relaxed from where r²SCAN left them after a search in PBEsol, and corrected for its size, with r²SCAN's changes of energy in a larger supercell of 128 atoms", "program": "Our DFT code, after the semilocal runs in VASP 6.6.1, with our own scripts for the search, the relaxations and the size correction", "known_error": "As it's run here, against 31 measured levels of 4d and 5d metals on a site (21 in Si or Ge), this method was 0.17 eV off on average, or 13% of the gap (32% at worst), and mostly too high, where guessing mid-gap is 25% off. Any that it didn't find in the gap (6) count as at its edge. That passed our mark. It gave no value for 2 more. As it's run here, 20 levels of single donors were 0.15 eV from measured ones on average, or 50% of their mean depth, and mostly too deep. The tests of the method as it's run here weren't blind: the calculation, and our rules for which values count, were refined after results on those cases had been seen, though nothing was fitted to them. With an earlier build of VASP, no larger supercell and the atoms held, a blind test missed our pass mark on 17 donors, whose depths were 0.19 eV from measured ones on average (79% of the mean depth)."}, "values": {"host_band_gap_eV": 2.23, "stable_charges": [1, 0], "further_charges_may_be_stable": true, "transition_levels": [{"charges": "+1/0", "above_valence_band_eV": 1.85, "below_conduction_band_eV": 0.38}], "capture_of_a_carrier": {"charge_before": 0, "captures": "hole", "zero_phonon_line_eV": 1.85, "relaxation_energy_eV": 0.16, "mean_phonon_energy_meV": 33, "huang_rhys_factor": 4.7, "classical_barrier_to_nonradiative_capture_eV": 4.57, "emission_peak_if_radiative_eV": 1.7, "emission_width_at_300_K_eV": 0.23}}}}, "agreement": "The functionals r²SCAN, HSE06 and DD-RSH-CAM agree that this defect can turn positive (a donor level), and that it is stable at a charge of +1 and 0. A level counts here however deep it is, and needn't dope the crystal. Further charges may be stable in each. The one level that can be compared is (+1/0): r²SCAN, HSE06 and DD-RSH-CAM put it 79%, 85% and 83% of the way up their gaps, and differ by 6% of the gap. These results aren't independent: the hybrids start from r²SCAN's structures and spins, or from each other's, and try no other charge, and r²SCAN takes HSE06's band edges.", "formation_energy_from_the_elements_in_mid_gap": {"about": "The guest comes from its element at 0 K, and any atom that it replaces returns to its own, so no compound limits their chemical potentials. The Fermi level is in the middle of HSE06's gap, and each method has its own lowest charge there. The elements have r²SCAN's structures and magnetic orders in each method, but for weak moments and moves worth under 0.05 eV, and any change that r²SCAN found in a larger supercell is added in each. Unless it's noted otherwise, the r²SCAN and rev-vdW-DF2 values are VASP's, shifted by our DFT code's difference from it on single points in r²SCAN. The HSE06 value comes from the same code and supercells as its levels, with no dispersion forces. The rev-vdW-DF2 value comes from single points in VASP on r²SCAN's structures and spins, at each charge within 0.5 eV of the lowest in r²SCAN. HSE06's and rev-vdW-DF2's formation energies haven't been checked against measurements. HSE06's value rests on elemental Hf, and a hybrid is poorly suited to a metal with partly filled d bands.", "r²SCAN": {"program": "VASP, shifted towards our DFT code", "charge": 1, "energy_eV": 0.75}, "HSE06": {"program": "our DFT code", "charge": 1, "energy_eV": 0.89, "by_charge_with_fermi_level_at_valence_band_top_eV": {"+1": -0.16, "0": 1.63}}, "rev-vdW-DF2": {"program": "VASP, shifted towards our DFT code", "charge": 1, "energy_eV": 1.03}, "agreement": {"on_the_sign": "they agree", "spread_eV": 0.28, "spread_as_percent_of_the_mean_size": 31}}, "explaining_quantities": {"about": "These are for the first supercell, and the charges that came out stable, except those whose energy is only an estimate. Each functional relaxes from the last one's structure, and stops once it's predicted to gain under 8 meV more (16 in r²SCAN, after its first step), so distances may be a few hundredths of an Å off its own minimum, or still the last one's. One k-point can split bonds that should be equal, by as much as 6% for a soft centre in a narrow gap, and so a splitting of that size doesn't show a real distortion. A guest's move off its site may be false too. Orbitals are Kohn–Sham ones at the supercell's one k-point, which misses the band edges, and count from that functional's own valence-band top with no correction for the cell's charge, so they aren't transition levels. The nearest atoms needn't all be bonded.", "host_band_edges_on_r²SCAN's_structure_with_the_mean_potentials_aligned": {"r²SCAN": {"valence_band_top_eV": 0.0, "conduction_band_bottom_eV": 1.81}, "HSE06": {"valence_band_top_eV": -0.24, "conduction_band_bottom_eV": 1.85}}, "host_static_permittivity_in_r²SCAN_principal_values": [10.2, 10.2, 10.2], "r²SCAN": {"moments_and_shares": "within VASP's atomic spheres", "nearest_atoms_of_the_replaced_atom_Å": {"As": [2.46, 2.46, 2.46, 2.46]}, "by_charge": {"+1": {"no_atom_moved_in_this_functional": true, "nearest_atoms_Å": {"As": [2.55, 2.56, 2.56, 2.57]}, "guest_off_its_site_Å": 0.1, "largest_move_of_a_host_atom_Å": 0.15, "the_cell's_moment_μB": 0, "highest_filled_orbital": {"eV": -0.2, "percent_on_the_guest": 2}, "lowest_empty_orbital": {"eV": 1.83, "percent_on_the_guest": 75}}, "0": {"nearest_atoms_Å": {"As": [2.57, 2.57, 2.58, 2.58]}, "guest_off_its_site_Å": 0.05, "largest_move_of_a_host_atom_Å": 0.16, "percent_of_the_trapped_carrier_on_the_guest": 73}}}, "HSE06": {"moments_and_shares": "Hirshfeld's and Voronoi's, in our DFT code", "nearest_atoms_of_the_replaced_atom_Å": {"As": [2.46, 2.46, 2.46, 2.46]}, "by_charge": {"+1": {"nearest_atoms_Å": {"As": [2.58, 2.59, 2.6, 2.6]}, "guest_off_its_site_Å": 0.09, "largest_move_of_a_host_atom_Å": 0.18, "the_cell's_moment_μB": 0, "highest_filled_orbital": {"eV": -0.25, "percent_on_the_guest": 2}, "lowest_empty_orbital": {"eV": 2.24, "percent_on_the_guest": 42}}, "0": {"no_atom_moved_in_this_functional": true, "nearest_atoms_Å": {"As": [2.57, 2.57, 2.58, 2.58]}, "guest_off_its_site_Å": 0.05, "largest_move_of_a_host_atom_Å": 0.16, "the_cell's_moment_μB": 1, "moment_on_the_guest_μB": 0.56, "highest_filled_orbital": {"eV": 1.66, "percent_on_the_guest": 47}, "lowest_empty_orbital": {"eV": 2.49, "percent_on_the_guest": 19}}}}, "DD-RSH-CAM": {"moments_and_shares": "Hirshfeld's and Voronoi's, in our DFT code", "nearest_atoms_of_the_replaced_atom_Å": {"As": [2.46, 2.46, 2.46, 2.46]}, "by_charge": {"+1": {"nearest_atoms_Å": {"As": [2.57, 2.57, 2.59, 2.59]}, "guest_off_its_site_Å": 0.09, "largest_move_of_a_host_atom_Å": 0.17, "the_cell's_moment_μB": 0, "highest_filled_orbital": {"eV": -0.26, "percent_on_the_guest": 1}, "lowest_empty_orbital": {"eV": 2.38, "percent_on_the_guest": 40}}, "0": {"nearest_atoms_Å": {"As": [2.59, 2.59, 2.6, 2.6]}, "guest_off_its_site_Å": 0.05, "largest_move_of_a_host_atom_Å": 0.18, "the_cell's_moment_μB": 1, "moment_on_the_guest_μB": 0.56, "highest_filled_orbital": {"eV": 1.61, "percent_on_the_guest": 47}, "lowest_empty_orbital": {"eV": 2.63, "percent_on_the_guest": 19}}}}}, "structure": {"host": {"relaxed_in": "r²SCAN", "relaxed_by": "our DFT code", "cell": {"a": 5.679}, "sites": [["Al", "4a", 0, 0, 0], ["As", "4c", 0.25, 0.25, 0.25]], "starting_structure": "a measured one from the Crystallography Open Database"}, "defect_in_r²SCAN": {"supercell_vectors_Å": [[-8.518, 0.0, 8.518], [0.0, 8.518, 8.518], [-8.518, 8.518, 0.0]], "the_16_nearest_atoms_from_the_guest_by_charge_Å": {"+1": [["As", -1.53, -1.4, 1.5], ["As", 1.5, -1.39, -1.53], ["As", 1.43, 1.57, 1.43], ["As", -1.45, 1.56, -1.44], ["Al", 0.01, -2.78, 2.87], ["Al", 2.87, -2.78, 0.01], ["Al", -0.04, -2.77, -2.9], ["Al", -2.9, -2.78, -0.04], ["Al", 2.85, 0.09, 2.85], ["Al", -2.87, 0.1, -2.87], ["Al", -2.89, 0.15, 2.86], ["Al", 2.87, 0.15, -2.89], ["Al", -0.04, 2.96, 2.84], ["Al", 2.85, 2.96, -0.05], ["Al", 0.01, 2.96, -2.87], ["Al", -2.87, 2.96, 0.02]], "0": [["As", 1.47, -1.53, -1.46], ["As", -1.48, -1.53, 1.45], ["As", 1.5, 1.46, 1.51], ["As", -1.51, 1.46, -1.51], ["Al", 2.86, 2.82, -0.02], ["Al", -2.87, 2.81, 0.01], ["Al", -0.02, 2.82, 2.87], ["Al", 0.0, 2.82, -2.87], ["Al", 2.84, -0.06, -2.85], ["Al", -2.86, -0.06, 2.84], ["Al", 2.87, -0.06, 2.86], ["Al", -2.87, -0.06, -2.87], ["Al", 0.0, -2.91, 2.83], ["Al", -0.02, -2.91, -2.84], ["Al", 2.85, -2.92, 0.0], ["Al", -2.86, -2.92, -0.01]]}}}, "notes": {"on all the methods": ["Charges from +1 to −3 were calculated, in a supercell of 54 atoms whose images lie 12.0 Å apart. There, at one mean-value k-point, away from Γ, VASP relaxed 30 defect structures with PBEsol, and then, with r²SCAN, the best at each charge that the defect held. A relaxation stops, often at its first step in the second functional, once it is predicted to gain under 4 meV more in the first or 8 meV in the second (16 after its first step), and that gain is counted. One that runs out of steps may have up to 50 meV left. The size correction (after Kumagai and Oba) uses a static permittivity of 10.3. Of the structures in PBEsol, 8 began from random distortions, at charges of +1 and 0. Where PBEsol left other forms near the best there, the lowest few were relaxed in r²SCAN too. Last, one in PBEsol began from the best structure of a nearby charge. That stage found no clearly lower state that is counted.", "Only the nearest neighbours are listed, so longer bonds may be left out.", "Every value leaves out spin–orbit coupling, which in r²SCAN narrows the host's gap by 0.09 eV (5%). It is strong in the 5d shell of Hf, so any level or spin that involves that shell is less sure.", "The host was relaxed with its symmetry kept. On a coarser k-mesh that both codes took, VASP's gap with the supercell's PAW files differs from our DFT code's in HSE06 by +0.011 eV (+0.5%), and in DD-RSH-CAM by +0.055 eV (+2.5%). The conduction-band bottom is set by our DFT code's gap, so depths below it from VASP's cells would change by as much against VASP's own.", "DD-RSH-CAM's share of exact exchange comes from the electronic permittivity in r²SCAN, and wasn't made self-consistent. Fitted to the screening in the random-phase approximation on r²SCAN's bands, its inverse range is 1.19 Å⁻¹.", "The search can still miss a lower structure. In 91 settled defects of a random sample, twelve further random starting structures at each charge that they held lowered the least energy at some Fermi level by over 0.1 eV in 11, in r²SCAN's first supercell. The median of those falls was 0.4 eV (17% of the gap), and the largest 1.9 eV. Counting unstable charges too, 27 of 424 states fell by over 0.1 eV. This record's values include no such further random structures.", "To scale any error here, 0.1 eV is 4.8% of this crystal's gap in HSE06. The tests and other runs of ours that the methods' notes cite mostly used earlier builds of the programs."], "on r²SCAN": ["Aligned by the mean electrostatic potential, HSE06's valence-band top lies 0.24 eV below r²SCAN's, and its conduction-band bottom 0.05 eV above r²SCAN's, whose gap is 1.81 eV with the supercell's settings. Unless it is said below, a deep level stays put while those edges move, so its depth changes by that edge's shift.", "With r²SCAN, VASP also relaxed the states that are stable or nearly so in a larger supercell, of 128 atoms whose images lie 16.1 Å apart, and corrected them likewise. That changed their energies by +0.01 eV at +1, 0.00 eV at 0 and +0.02 eV at 0 with the electron trapped. The results include those changes, while the structures and the relaxation that follows a capture are the first cell's. Any other charge takes the change of the nearest one that was repeated without a trapped carrier. Counting from the valence-band top, the first cell alone gave (+1/0) at 1.65 eV.", "At the level (+1/0) the electron is localised on a single Hf (one with 4 As neighbours). Its energy is taken from the orbital that it fills, in the distorted cell with that orbital empty, since r²SCAN would spread it out, and moves with the conduction-band bottom from r²SCAN to HSE06. It isn't known whether the defect can turn negative, since no starting structure put a second electron into the first one's distortion.", "At a charge of +1, it has 4 As at 2.56 Å, where Al had 4 As at 2.46 Å. At a charge of 0 the defect has the localised electron. 73% of its orbital is on one Hf. The Hf's 4 bonds to As, of 2.56 Å, lengthen by 0.02 Å.", "At a charge of 0 the defect can capture a hole from the valence-band top, which frees 1.66 eV. The atoms then move, by 2.2 amu^½ Å in mass-weighted distance, and give 0.15 eV to phonons, so the emission peaks at 1.51 eV. Of that relaxation, 0.05 eV is the correction for the cell's size, mostly for the ions' polarisation beyond it. The motion and its forces are only those within the cell. By the forces that set off that motion, the phonons' mean energy is 34 meV, and so the Huang–Rhys factor is 4.4. That makes the band 0.17 eV wide at half its height in the cold, and 0.22 eV at 300 K. The two states' parabolas cross 3.8 eV up, which is the classical barrier to capture without light. Any error in HSE06's gap passes into these energies. Stiff modes rule the phonons' mean energy, so the Huang–Rhys factor is a lower bound. This isn't the light of a transition within Hf's own d or f shells, which wasn't calculated. In our tests of an earlier version of this method in GaN, emission peaks were 0.15 to 0.9 eV too low, or 4 to 26% of its gap.", "Where Hf has a partly filled d or f shell, its levels are less sure, since r²SCAN misplaces such a shell.", "With the Fermi level at the valence-band top, the formation energy is 7.88 eV at a charge of −2 and 10.85 eV at −3. By these runs those charges are never stable, and in a larger cell the defect may not keep them.", "The chemical potentials rest on energies at 0 K in r²SCAN, by our DFT code, of the elements, the host and any competing phases, each relaxed within its symmetry and searched for lower magnetic states in small cells. Those phases were picked from lists of known and predicted crystals by earlier calculations and learned potentials' estimates, so one may have been missed. Unmeasured cells that seem to be only the host with a little of the guest weren't counted.", "The formation energy depends only on the difference between the two chemical potentials, and other pairs may give the same."], "on HSE06": ["Our DFT code then relaxed the perfect cell and six of the defect's structures in HSE06, on the same lattice. The perfect cell's atoms hardly moved. The valence-band top is the perfect cell's highest level, moved by HSE06's step from its k-point to the true top, and the gap of 2.1 eV is HSE06's by our DFT code.", "At each structure's end our DFT code searched for a lower electronic state, with the net spin free. The atoms were held in that search, so it can miss a state that is lower only once they have moved. For the states that count it found none more than 0.03 eV lower.", "With r²SCAN, VASP also relaxed the states that are stable or nearly so in a larger supercell, of 128 atoms whose images lie 16.1 Å apart, and corrected them likewise. That changed their energies by +0.01 eV at +1 and +0.02 eV at 0. HSE06 wasn't run in that cell, and its energies at those charges are given the same changes. Any other charge takes the change of the nearest one that was repeated without a trapped carrier. Where its own electron is spread and not trapped, that state takes the change of the one without it.", "As the Fermi level rises through the gap, the defect's charge goes from +1 to 0. (+1/0) lies 1.78 eV above the valence-band top and 0.30 eV below the conduction-band bottom. No negative state was found to be stable in the gap (but no starting structure put a second electron into the first one's distortion).", "Counting from the valence-band top, the study from r²SCAN's energies, in the same gap, has (+1/0) at 1.66 eV. That study's energy at a charge of 0 isn't plain r²SCAN's, whose self-interaction tends to spread a carrier. The trapped electron's energy is taken from its orbital, as calculated in the same structure without that carrier.", "At a charge of +1, it has 4 As at 2.59 Å, where Al had 4 As at 2.46 Å. At a charge of 0, with one unpaired electron and 56% of the atoms' spin on one Hf, it has 4 As at 2.58 Å, where Al had 4 As at 2.46 Å.", "The defect's own relaxation in HSE06 gained 0.01 eV at +1, 0.00 eV at 0, 0.01 eV at −1, 0.00 eV at −2 and 0.02 eV at −3. With self-interaction taken out, the study in r²SCAN traps an electron 0.43 eV from the conduction-band bottom, at a charge of 0. Methods can differ by half an eV or more on such a carrier, even on one structure.", "At a charge of 0 the defect can capture a hole from the valence-band top, which frees 1.78 eV. The atoms then move, by 2.4 amu^½ Å in mass-weighted distance, and give 0.15 eV to phonons, so the emission peaks at 1.64 eV. Of that relaxation, 0.05 eV is the correction for the cell's size, mostly for the ions' polarisation beyond it. The motion and its forces are only those within the cell. By the forces that set off that motion, the phonons' mean energy is 34 meV, and so the Huang–Rhys factor is 4.3. That makes the band 0.17 eV wide at half its height in the cold, and 0.22 eV at 300 K. The two states' parabolas cross 4.5 eV up, which is the classical barrier to capture without light. Any error in HSE06's gap passes into these energies. Stiff modes rule the phonons' mean energy, so the Huang–Rhys factor is a lower bound. This isn't the light of a transition within Hf's own d or f shells, which wasn't calculated. This hybrid's light, as it's calculated here, wasn't checked against measurement.", "Where Hf has a partly filled d or f shell, its levels are less sure, since its starting structures and spins come from semilocal functionals, and a hybrid too can misplace such a shell."], "on DD-RSH-CAM": ["Our DFT code then relaxed the perfect cell and six of the defect's structures in DD-RSH-CAM, on the same lattice. The perfect cell's atoms hardly moved. The valence-band top is the perfect cell's highest level, moved by DD-RSH-CAM's step from its k-point to the true top, and the gap of 2.2 eV is DD-RSH-CAM's by our DFT code. DD-RSH-CAM's share of exact exchange falls from 100% at short range to 12% at long range, which is the inverse of the crystal's electronic permittivity, and is half way between at 0.4 Å.", "At each structure's end our DFT code searched for a lower electronic state, with the net spin free. The atoms were held in that search, so it can miss a state that is lower only once they have moved. For the states that count it found none more than 0.03 eV lower.", "With r²SCAN, VASP also relaxed the states that are stable or nearly so in a larger supercell, of 128 atoms whose images lie 16.1 Å apart, and corrected them likewise. That changed their energies by +0.01 eV at +1 and +0.02 eV at 0. DD-RSH-CAM wasn't run in that cell, and its energies at those charges are given the same changes. Any other charge takes the change of the nearest one that was repeated without a trapped carrier. Where its own electron is spread and not trapped, that state takes the change of the one without it.", "As the Fermi level rises through the gap, the defect's charge goes from +1 to 0. (+1/0) lies 1.85 eV above the valence-band top and 0.38 eV below the conduction-band bottom. No negative state was found to be stable in the gap (but no starting structure put a second electron into the first one's distortion).", "Counting from the valence-band top, the study from r²SCAN's energies, in HSE06's gap of 2.1 eV, has (+1/0) at 1.66 eV. That puts (+1/0) 0.43 eV below HSE06's conduction-band bottom. That study's energy at a charge of 0 isn't plain r²SCAN's, whose self-interaction tends to spread a carrier. The trapped electron's energy is taken from its orbital, as calculated in the same structure without that carrier.", "At a charge of +1, it has 4 As at 2.58 Å, where Al had 4 As at 2.46 Å. At a charge of 0, with one unpaired electron and 56% of the atoms' spin on one Hf, it has 4 As at 2.60 Å, where Al had 4 As at 2.46 Å.", "The defect's own relaxation in DD-RSH-CAM gained 0.01 eV at +1, 0.00 eV at 0, 0.01 eV at −1, 0.00 eV at −2 and 0.02 eV at −3. With self-interaction taken out, the study in r²SCAN traps an electron 0.43 eV from the conduction-band bottom, at a charge of 0. Methods can differ by half an eV or more on such a carrier, even on one structure.", "At a charge of 0 the defect can capture a hole from the valence-band top, which frees 1.85 eV. The atoms then move, by 2.5 amu^½ Å in mass-weighted distance, and give 0.16 eV to phonons, so the emission peaks at 1.70 eV. Of that relaxation, 0.05 eV is the correction for the cell's size, mostly for the ions' polarisation beyond it. The motion and its forces are only those within the cell. By the forces that set off that motion, the phonons' mean energy is 33 meV, and so the Huang–Rhys factor is 4.7. That makes the band 0.17 eV wide at half its height in the cold, and 0.23 eV at 300 K. The two states' parabolas cross 4.6 eV up, which is the classical barrier to capture without light. Any error in DD-RSH-CAM's gap passes into these energies. Stiff modes rule the phonons' mean energy, so the Huang–Rhys factor is a lower bound. This isn't the light of a transition within Hf's own d or f shells, which wasn't calculated. This hybrid's light, as it's calculated here, wasn't checked against measurement.", "Where Hf has a partly filled d or f shell, its levels are less sure, since its starting structures and spins come from semilocal functionals, and a hybrid too can misplace such a shell."]}, "run_times": ["HSE06 single point, with a search for lower states, in our DFT code, 2 runs (54 atoms): 59 to 133 s each on 8 vCPUs (AMD EPYC).", "HSE06 relaxation, with a search for lower states, in our DFT code, 8 runs (54 atoms): 56 to 4,157 s each on 8 vCPUs (AMD EPYC, Intel Xeon).", "HSE06 band edges of the host in our DFT code (2 atoms): 4 s on 16 vCPUs (AMD EPYC).", "DD-RSH-CAM single point, with a search for lower states, in our DFT code, 2 runs (54 atoms): 108 to 137 s each on 8 vCPUs (AMD EPYC).", "DD-RSH-CAM relaxation, with a search for lower states, in our DFT code, 8 runs (54 atoms): 70 to 2,508 s each on 8 vCPUs (AMD EPYC, Intel Xeon).", "DD-RSH-CAM band edges of the host in our DFT code (2 atoms): 8 s on 16 vCPUs (AMD EPYC).", "HSE06 single point of a reference in our DFT code, 2 runs (1 to 2 atoms): 11 to 21 s each on 8 vCPUs (AMD EPYC).", "r²SCAN single point, with a search for lower states, in our DFT code, 3 runs (54 atoms): 31 to 50 s each on 8 vCPUs (AMD EPYC).", "r²SCAN single point of a reference in our DFT code, 2 runs (1 to 2 atoms): 2 to 5 s each on 8 vCPUs (AMD EPYC)."]}